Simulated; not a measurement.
{"formula": "Ti6CrBi2", "space_group": "P-62m", "property": "magnetic moments under pressure", "method": {"name": "r²SCAN, from cells of slightly less and more volume with the shape and atoms relaxed, at 0 K", "program": "dft", "known_error": "In our tests of r²SCAN on three strongly magnetic metals, the net moment's fall with pressure was within 12% of the measured one in two of them, but three times too small in YFe₂, and in 29 crystals whose d ln m/d ln V was 1 or more, another meta-GGA found no magnetic order in half, and typically differed by a factor of two in the rest."}, "notes": ["The values leave out spin–orbit coupling.", "The remaining notes are on the crystal's structure and ground state.", "r²SCAN puts the magnetic metals Cr, Fe and Co too low in energy beside many of their compounds, so one that has been made can seem unstable, most of all where that element is among its competing phases.", "A non-collinear magnetic order, of which none was calculated, may be lower.", "r²SCAN can give a metal moments that are too large, or that the real one lacks, and can choose the wrong order."], "caution": "Some of these results are doubtful; see the notes after them.", "values": {"log_moment_slope_with_log_volume": 3.56, "hydrostatic_bulk_modulus_GPa": 93.5}, "structure": {"cell": {"a": 7.493, "c": 3.481}, "sites": [["Ti", "3f", 0.3684, 0, 0], ["Ti", "3g", 0.7605, 0, 0.5], ["Cr", "1a", 0, 0, 0], ["Bi", "2d", "1/3", "2/3", 0.5]], "relaxed_in": "r²SCAN", "starting_structure": "a calculated one from the Open Quantum Materials Database"}, "ground_state": {"method": "r²SCAN", "program": "dft", "energy_above_hull_meV_per_atom": 77, "magnetic_order": "antiferromagnetic"}, "notes_on_the_results": {"notes": ["With 2% less and more volume (steps of 0.02 in ln V), and the shape and atoms relaxed, in the same magnetic order, the pressure changes by +1.96 and −1.78 GPa, which is a bulk modulus of 93.5 GPa. Each 1% of volume changes a by 0.25% and c by 0.49%.", "The integral of the spin density's size, which is 0.62 μB per atom, changes by −7.46% when squeezed and by +6.79% when stretched, so d ln m/d ln V is 3.56.", "Its elastic constants didn't settle whether the structure is mechanically stable, and these results are for it with its symmetry kept.", "The remaining notes are on the crystal's structure and ground state.", "In its magnetic order, a distortion strains the crystal by up to 0.4% and shifts atoms by up to 0.03 Å, which is averaged out in the structure that is given."]}, "run_times": {"this_property": ["r²SCAN relaxation in a fixed cell, 6 runs (18 atoms, 245 k-points, spin-polarised): from 78 s (3 steps) to 3.6 min (4 steps) on 16 vCPUs, summing to 13 min."]}}